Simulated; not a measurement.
{"formula": "MgSeO4", "space_group": "Pnma", "property": "point defect", "of": {"defect": "Li on Mg's site"}, "method": {"name": "DD-RSH-CAM supercell at one k-point, with the atoms held where r²SCAN left them after a search in PBEsol (or, for a state with two separate holes, where PBEsol+U then moved them), and corrected for its size", "program": "VASP 6.6.1, with our DFT code for the band gap and the permittivities, and pydefect 0.10.1 for the correction", "known_error": "Four deep acceptors' levels were 0.4 to 1.2 eV deeper than measured. No level for a second hole on a separate O was checked against measurement."}, "notes": ["Charges from +3 to −1 were calculated, in a supercell of 96 atoms whose images lie 11.3 Å apart. There, at one mean-value k-point, away from Γ, VASP relaxed 15 defect structures with PBEsol, and then, with r²SCAN, the best at each charge that the defect held. A relaxation stops, often at its first step in the second functional, once it is predicted to gain under 4 meV more in the first or 8 meV in the second, and that gain is counted. One that runs out of steps may have up to 50 meV left. The size correction (after Kumagai and Oba) uses a static permittivity of 7.2 to 8.5 by axis.", "VASP then ran DD-RSH-CAM on four of the defect's structures and on the perfect cell, with the atoms held. Those are the states that were stable in r²SCAN or might become so, and the hybrid hasn't tested any other charge. The valence-band top is the perfect cell's highest level, moved by r²SCAN's step from its k-point to the true top, and the gap of 8.4 eV is DD-RSH-CAM's by our DFT code. DD-RSH-CAM's share of exact exchange falls from 100% at short range to 36% at long range, which is the inverse of the crystal's electronic permittivity, and is half way between at 0.3 Å.", "The remaining notes are on the crystal's structure and ground state.", "The gap in r²SCAN is typically 20 to 30% too narrow, by our tests."], "caution": "Some of these results are doubtful; see the notes after them.", "values": {"host_band_gap_eV": 8.44, "stable_charges": [1, 0, -1], "further_charges_may_be_stable": true, "transition_levels": [{"charges": "+1/0", "above_valence_band_eV": 2.26, "below_conduction_band_eV": 6.18}, {"charges": "0/-1", "above_valence_band_eV": 2.92, "below_conduction_band_eV": 5.52}]}, "structure": {"cell": {"a": 9.035, "b": 6.712, "c": 4.918}, "sites": [["Mg", "4a", 0, 0, 0], ["Se", "4c", 0.1808, 0.25, 0.4756], ["O", "4c", 0.1219, 0.25, 0.7941], ["O", "4c", 0.3644, 0.25, 0.4444], ["O", "8d", 0.1247, 0.0467, 0.3281]], "relaxed_in": "r²SCAN", "starting_structure": "a calculated one from the Materials Project"}, "ground_state": {"method": "r²SCAN", "program": "our DFT code", "energy_above_hull_meV_per_atom": 0, "magnetic_order": "none"}, "notes_on_the_results": {"notes": ["At a charge of +1, DD-RSH-CAM was also run on a state with two holes on separate O atoms and parallel spins, which PBEsol and r²SCAN seldom keep. For its structure, VASP relaxed the state at a charge of 0 in PBEsol with a Hubbard U of 7 eV on O's 2p shell. It then started a second hole on the nearby O at which an electron's energy is highest. The atoms' moves as that hole settled were added to the structure that the hybrid has at 0, and the atoms were held there. No energy here includes the U. With its holes 4.2 Å apart, and both 2.1 Å from the defect, it lies 0.28 eV below the search's own state at a charge of +1, and so is the one that counts. The search's state has no spin, and holds both holes in an O–O bond of 1.43 Å, a peroxide. The search may have missed a peroxide on another pair of O atoms that is lower than either state. That would put the second hole's level further above the valence-band top, and could leave the charge between the two levels unstable. Relaxing in the hybrid could reverse the two states' order. The separate holes were calculated on no other pair of O atoms, nor with opposed spins, so a state with two holes may lie lower than any here. Nor was a third hole started on a further O, which might add a level.", "As the Fermi level rises through the gap, the defect's charge goes from +1 to 0, then −1. (+1/0) lies 2.26 eV above the valence-band top and 6.18 eV below the conduction-band bottom. (0/−1) lies 2.92 eV above the valence-band top and 5.52 eV below the conduction-band bottom.", "Counting from the valence-band top, the study from r²SCAN's energies, in HSE06's gap of 5.6 eV, has (+1/0) unsettled at 0.05 eV; (0/−1) at 1.76 eV. That puts (0/−1) 3.86 eV below HSE06's conduction-band bottom. That study's energy at a charge of 0 isn't plain r²SCAN's, whose self-interaction tends to spread a carrier. The trapped hole's energy is taken from its orbital, as calculated in the same structure without that carrier. That study's figures are by VASP.", "At a charge of −1, it has 6 O at 1.97 to 2.36 Å, where Mg had 6 O at 1.99 to 2.25 Å. At a charge of 0, with one unpaired electron and 84% of the atoms' spin on one O, it has 6 O at 1.92 to 2.34 Å, where Mg had 6 O at 1.99 to 2.25 Å. At a charge of +1, with two unpaired electrons and 85% of the atoms' spin on two O, it has 6 O at 2.06 to 2.30 Å, where Mg had 6 O at 1.99 to 2.25 Å.", "At a charge of +1, DD-RSH-CAM leaves a force of 1.6 eV/Å, net of any in the perfect cell, on an atom, so that state might gain up to some tenths of an eV by relaxing. With self-interaction taken out, the study in r²SCAN traps a hole 1.76 eV from the valence-band top, at a charge of 0. Methods can differ by half an eV or more on such a carrier, even on one structure.", "Except in the state with two separate holes, each charge's spin was chosen at a k-point that splits degenerate levels, and in PBEsol unless another came close there, so a higher one may be the true one. Only the nearest neighbours are listed, so longer bonds may be left out.", "In the study in r²SCAN, the defect traps its first hole 0.85 eV more deeply than the perfect crystal does, and in the hybrid it binds its second 0.66 eV less deeply than its first. So the last hole at a charge of +1 may be bound hardly more deeply, if at all, than one that traps itself in the perfect crystal: it may belong or pass to the host, and that charge may not be stable. In our tests on nine oxides of Zn, Cd or main-group metals, DD-RSH-CAM's gap was always wider than the measured one, by 0.7 eV on average. So this gap may be too wide, and levels may lie nearer one edge or both than is given.", "Another form of this crystal is 2 meV per atom lower, so this one may be unstable to a distortion that this supercell can't hold."]}, "run_times": {"this_property": ["Our DFT code, r²SCAN DFPT permittivity and Born charges with their ground state (24 atoms, 36 k-points, further k-points of its own for the field's response): 18 s on 16 vCPUs (AMD EPYC).", "Our DFT code, RPA@r²SCAN dielectric matrix at one q-point with its ground state (24 atoms, 2 k-points, 1,244 empty bands, 150 eV screening cutoff): 23 s on 16 vCPUs (AMD EPYC).", "Our DFT code, DD-RSH-CAM single point (24 atoms, 16 k-points): 37 s on 16 vCPUs (AMD EPYC).", "Our DFT code, DD-RSH-CAM's screened stand-in single point with band energies (24 atoms, 16 k-points, bands at 2 k-points): 51 s on 16 vCPUs (AMD EPYC).", "Our DFT code, r²SCAN single point (24 atoms, 36 k-points): 13 s on 4 vCPUs (AMD EPYC).", "Our DFT code, HSE06 single point with band energies (24 atoms, 16 k-points, bands at 2 k-points): 80 s on 16 vCPUs (AMD EPYC).", "Our DFT code, r²SCAN single point with band energies (24 atoms, 90 k-points, bands at 4 k-points): 21 s on 4 vCPUs (AMD EPYC).", "Our DFT code, r²SCAN DFPT Γ-point phonons, permittivity and Born charges with their ground state (24 atoms, 36 k-points, further k-points of its own for the field's response): 57 s on 16 vCPUs (AMD EPYC).", "pydefect, finite-size charge corrections, 27 runs: 2 to 4 s each on 4 vCPUs, summing to 86 s.", "Its runs, timed or not, include those on the perfect crystal, and the semilocal search for the defect's structures."]}}